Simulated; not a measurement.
{"formula": "Lu3O2F5", "space_group": "Pnma", "property": "refractive index and optical absorption", "method": {"name": "r²SCAN by independent particles, moved to HSE06's gap, without excitons, local fields, phonons or spin–orbit coupling", "program": "dft", "known_error": "In our tests on 54 crystals with direct gaps over 1.2 eV, it missed the refractive index measured below the gap by 3% on average, while Abbe numbers were about a quarter too high, and absorption near the edge was often only half the measured."}, "notes": ["r²SCAN puts lutetium's filled 4f level too high, so it may form the valence top here or mix into it, where a real crystal's doesn't.", "The onsets share the error of HSE06's gap. In our tests on 19 crystals other than halides to which it gave over 6 eV, HSE06 missed the measured gap, mostly an edge of absorption, by 0.65 eV on average, and was usually too narrow.", "The remaining notes are on the crystal's structure and ground state.", "The gap of a halide in r²SCAN is typically 25 to 35% too narrow, by our tests."], "values": {"refractive_index_at_long_wavelengths": 1.72, "electronic_permittivity": 2.97, "refractive_index_at_589_nm": 1.74, "refractive_index_at_589_nm_by_polarisation": {"along a": 1.75, "along b": 1.73, "along c": 1.73}, "birefringence_at_long_wavelengths": 0.026, "birefringence_at_589_nm": 0.027, "abbe_number": 75, "onset_of_direct_absorption_at_1_per_μm_eV": 7.82, "onset_above_band_gap_eV": 0.53, "onset_of_direct_absorption_at_10_per_μm_eV": 8.46, "direct_absorption_at_589_nm_per_μm": 0, "efficiency_of_an_ideal_solar_cell_0.5_μm_thick_by_direct_absorption_percent": 0.0}, "structure": {"cell": {"a": 5.527, "b": 16.869, "c": 5.255}, "sites": [["Lu", "4c", 0.2376, 0.25, 0.0435], ["Lu", "8d", 0.1732, 0.0973, 0.461], ["O", "8d", 0.0381, 0.6685, 0.7982], ["F", "4c", 0.1104, 0.25, 0.6421], ["F", "8d", 0.118, 0.5138, 0.7146], ["F", "8d", 0.1647, 0.6256, 0.3258]], "relaxed_in": "r²SCAN", "starting_structure": "a calculated one from the Materials Project"}, "ground_state": {"method": "r²SCAN", "program": "dft", "energy_above_hull_meV_per_atom": 0, "magnetic_order": "none"}, "notes_on_the_results": {"notes": ["Every transition is moved up by 1.23 eV, which makes the least direct gap 7.29 eV, as in HSE06. That is also its band gap.", "The transition across r²SCAN's least direct gap, at Γ, is weak: its Kane energy 2|p|²/m is 0.45 eV, as a mean over polarisations (1.4 along a, 0.00 along b and 0.00 along c). That is summed over the 2 transitions within about 0.03 eV of the lowest. The first transition at that point whose mean Kane energy is 1 eV or more lies 0.74 eV higher.", "Direct absorption that is under 1 per μm, but can still matter in a thick piece, begins at the least direct gap of 7.29 eV.", "Some polarisation reaches 1 per μm at 7.75 eV, and at 8.19 eV all of them do, a spread of 0.44 eV. By axis, it is first reached at 8.19 eV along a, 7.75 eV along b and 8.04 eV along c.", "Up to 14 eV, the mean ε₂, smoothed by 0.1 eV, has a peak of 4.8 at 12.4 eV."]}, "run_times": {"this_property": ["HSE06 single point with band energies (40 atoms, 12 k-points, bands at 6 k-points): 68 s on 16 vCPUs (Intel Xeon).", "r²SCAN single point with independent-particle optics (40 atoms, 40 k-points, 20-point k-mesh for the optics, 421 bands, k·p interpolation between the k-points): 9.9 min on 4 vCPUs (Intel Xeon).", "r²SCAN single point with independent-particle optics (40 atoms, 40 k-points, 1 k-point for the optics, 137 empty bands): 62 s on 16 vCPUs (Intel Xeon).", "Together these used 74 vCPU-minutes."]}}